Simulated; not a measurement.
{"formula": "V3O5F", "space_group": "Pm", "property": "a calculation that gave no result", "of": {"calculation": "a fit to the energies of spin orders", "settings": {"transition": "Curie"}}, "method": {"name": "a fit to the energies of spin orders, for the crystal as relaxed in r²SCAN+U (U = 1 eV on V)", "program": "The DFT code for the ground state"}, "notes": ["The remaining notes are on the crystal's structure and ground state.", "In our tests on oxides, the gap in r²SCAN with a U missed measured ones by 0.5 eV on average, and was about as often too wide as too narrow.", "r²SCAN+U can choose the wrong magnetic order, or give one to a crystal that really has none."], "caution": "The crystal's structure or ground state is in some doubt; see the notes after the results.", "structure": {"cell": {"a": 6.362, "b": 3.003, "c": 10.106, "beta": 108.27}, "sites": [["V", "1a", 0, 0, 0], ["V", "1a", 0.326, 0, 0.6525], ["V", "1a", 0.6417, 0, 0.3007], ["V", "1b", 0.1564, 0.5, 0.3266], ["V", "1b", 0.4567, 0.5, 0.9766], ["V", "1b", 0.8349, 0.5, 0.6733], ["O", "1a", 0.073, 0, 0.1976], ["O", "1a", 0.2079, 0, 0.4586], ["O", "1a", 0.4118, 0, 0.8479], ["O", "1a", 0.55, 0, 0.1202], ["O", "1a", 0.8731, 0, 0.7928], ["O", "1b", 0.1033, 0.5, 0.6563], ["O", "1b", 0.1799, 0.5, 0.9929], ["O", "1b", 0.4452, 0.5, 0.3243], ["O", "1b", 0.515, 0.5, 0.6511], ["O", "1b", 0.8413, 0.5, 0.3273], ["F", "1a", 0.7446, 0, 0.5274], ["F", "1b", 0.7803, 0.5, 0.9926]], "relaxed_in": "r²SCAN+U (U = 1 eV on V)", "starting_structure": "a calculated one from the Materials Project"}, "ground_state": {"method": "r²SCAN+U", "program": "dft", "energy_above_hull_meV_per_atom": 18, "magnetic_order": "ferromagnetic"}, "notes_on_the_results": {"notes": ["The calculation in r²SCAN+U (U = 1 eV on V) gave no ordering temperature. The couplings were to be fitted to the energies of collinear orders. 18 runs were made, in cells of up to 36 atoms, of which 8 are left out, for moments that changed their sizes or directions. The k-meshes have 60 to 120 points. That leaves too few to fix the couplings, so there are no values. Spins that turn over or change size with their order don't follow a Heisenberg model.", "The remaining notes are on the crystal's structure and ground state.", "The crystal lies 18 meV per atom above another structure of this formula, one from the Materials Project in space group Pmn2_1."]}, "run_times": {"this_calculation": ["r²SCAN+U single point, 18 runs (spin-polarised): from 12 s (18 atoms, 120 k-points) to 81 s (36 atoms, 60 k-points) on 16 vCPUs, summing to 12 min."]}}